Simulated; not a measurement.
{"material": "amorphous SiO₂/largely crystalline HfO₂ with an oxide layer of Gd, at 10.9×10¹⁴ cations/cm²", "family": "thinner and thicker dipole layers between amorphous silica and largely crystalline hafnia", "design": {"dopant": "Gd", "codopant": null, "share": 50, "cations": 12}, "added_cations_1e14_per_cm2": {"Gd": 10.88}, "method": "Learned potentials made this structure. NEP89 quenched the two films, and PET-MAD relaxed them, and then, with every mass set to 25 u, melted the middle of the stack at 5000 K, held it at 3200 K for 4.5 ps, cooled it to 1400 K in 9 ps and then to 100 K, and relaxed it. r²SCAN in VASP at 420 eV (PAW, Γ point, dipole correction) then relaxed it for up to 12 steps, towards 0.12 eV/Å. Atoms tagged 0 stayed where the potentials put them, and those tagged 2 moved as one body. A threshold shift is the vacuum step of a blank, which is the same stack with a layer of HfO₂, less this stack's. The learned potential is poor for open 4f shells, so it melted Y in place of Gd, and only the DFT relaxation tells the two apart. There Gd is trivalent, with its 4f electrons held in the core, so their levels are left out of the gap. Our DFT code has no PAW file of Eu, Gd or Yb with 4f in the core, so VASP calculated these cells. The undoped ones are our DFT code's. The blank's layer has as many cations as this one. What HSE06 adds to the blank is taken from a blank with eight. No cell was tested for whether bonds still join the silica to the hafnia.", "check_against_measurements": "At this dose the method failed its check. With La, Al and Y, mean shifts from the blank were 0.37 V off, where predicting no shift gives 0.29, though the three came out in the measured order. From the stack with no layer, which wasn't the check's zero, they were 0.20 V off. The measured values were interpolated or scaled from other doses, and the other elements and quantities are unchecked at this one. Measured with Gd alone, in other stacks: about −0.35 V from a cap of unknown dose, though +0.11 V without the gate's silicon overlayer (Caraveo-Frescas et al., Applied Physics Letters, 2012).", "limits": "There is no silicon channel, gate metal or fixed charge, and the layer was put at the interface by hand. The potentials have no explicit long-range electrostatics. PET-MAD's energies favour large dipoles more than r²SCAN's do, so it probably exaggerates differences between layers. The slab's free faces can set its gap. The melt's height is fixed by an assumed volume for each oxide, which the added thickness mostly repeats.", "note": "This is one small glass. Its step scatters from glass to glass by 0.6 to 1.2 V, depending on the layer, so only the mean of many is a prediction. A state's shares are of its weight inside VASP's PAW spheres, and another division would give other shares.", "zero_of_the_shifts": "The blank only adds HfO₂ to HfO₂, which should shift nothing, yet its vacuum step lies 0.41 ± 0.05 V from that of the stack with no layer, for an unknown cause. So the zero of these shifts is unsure by about that much, and those from the blank were mostly more negative than the measured ones.", "threshold_shift_of_all_cells_V": {"mean": -0.701, "standard_error": 0.078, "cells": 128, "mean_from_the_stack_with_no_layer": -0.291}, "r2SCAN": {"vacuum_step_hafnia_less_silica_eV": -1.373, "slab_gap_eV": 3.729, "highest_filled_state_shares": {"O": 0.9, "Si": 0.0, "Hf": 0.02, "Gd": 0.08}, "lowest_empty_state_shares": {"O": 0.14, "Si": 0.0, "Hf": 0.86, "Gd": 0.0}, "threshold_shift_V": -0.025, "largest_force_left_eV_per_angstrom": 0.171, "dopants": {"Gd": {"effective_coordination_number": 5.41, "oxygen_bond_angstrom": 2.312, "share_of_its_oxygens_on_Si": 0.44, "share_of_its_oxygens_on_Hf": 0.46}}, "Si_O_Si_bridges": 42, "oxygens_on_one_Si": 13, "O_O_bonds": 0}, "structure_from_the_learned_potentials": {"cell_angstrom": [10.5, 10.5, 31.0], "elements": "O Si O O O Si Si Si Si O O Si O O Si O O Si O O O Si O O O O O Si Si Si O O O O O Si O Si O Si O O O Si Si O O O Si Si O O Si O Si O O O O O O Si O O Si O O O O O O Si Hf O O Hf O Hf O Hf O O Hf O Hf O O O O O Hf Hf Hf O O Hf O O O Hf O Hf O Hf O O O O Hf Hf Hf Hf O Hf O O O Hf O O O O O Hf O Hf O O O O Hf O O O O Hf O O O O O Hf O O O O Gd O Gd Gd O O Gd Gd O O O Gd Gd O O O O O O O O O Gd Gd Gd O Gd Gd", "tags": "000101101000011110101101111000110100010111000001100111101000011001010111222211211122221111112221221122221111221112222112212122111112211121222211111111111111111111111111111111", "positions_angstrom": [[9.705, 2.914, 5.574], [5.353, 4.503, 6.985], [2.316, 9.972, 6.099], [6.273, 3.331, 10.737], [0.91, 6.389, 7.915], [8.572, 4.918, 13.887], [5.859, 8.858, 11.269], [0.956, 6.766, 6.315], [3.195, 7.391, 11.525], [6.154, 0.969, 8.18], [7.594, 1.298, 6.012], [10.492, 2.656, 8.724], [0.578, 3.699, 7.629], [5.201, 6.886, 14.901], [4.839, 2.716, 11.237], [2.06, 7.365, 10.362], [7.33, 8.316, 10.733], [9.18, 1.547, 6.351], [5.476, 10.002, 10.213], [6.654, 5.392, 6.606], [0.619, 5.298, 11.863], [1.544, 9.592, 12.243], [1.204, 1.643, 9.102], [4.717, 7.672, 11.133], [8.736, 4.398, 12.329], [5.857, 9.427, 12.775], [8.989, 1.475, 13.616], [7.882, 5.614, 7.611], [3.874, 9.891, 6.635], [2.011, 6.292, 9.1], [9.5, 6.178, 14.296], [6.505, 5.993, 10.395], [5.508, 2.968, 6.468], [1.75, 3.191, 12.38], [10.183, 0.298, 6.001], [0.75, 9.684, 6.564], [4.953, 0.424, 5.933], [7.741, 6.972, 9.947], [9.308, 1.839, 7.949], [2.265, 4.57, 11.568], [9.248, 3.789, 14.882], [3.863, 3.978, 11.446], [0.666, 5.363, 5.492], [6.073, 1.426, 6.615], [3.725, 6.947, 6.798], [9.153, 5.271, 6.766], [5.13, 4.514, 8.606], [2.083, 4.872, 9.892], [9.75, 4.906, 11.115], [10.303, 4.247, 6.308], [4.221, 5.457, 6.34], [10.006, 3.496, 10.163], [0.784, 0.094, 9.576], [0.054, 1.827, 15.918], [6.32, 4.551, 9.707], [3.804, 10.355, 8.2], [10.001, 0.425, 10.503], [2.442, 7.147, 5.862], [4.506, 8.368, 6.56], [0.769, 9.697, 8.198], [0.193, 8.203, 6.098], [6.243, 5.935, 15.642], [7.048, 5.068, 14.444], [7.91, 7.113, 8.262], [4.909, 0.551, 9.149], [1.828, 9.96, 10.656], [7.689, 4.542, 8.832], [4.304, 1.78, 10.005], [3.37, 6.848, 8.394], [2.84, 6.031, 12.409], [9.137, 6.236, 10.421], [9.215, 2.135, 15.098], [0.847, 6.47, 25.069], [0.839, 2.467, 23.501], [0.847, 4.993, 23.685], [4.345, 1.216, 25.082], [2.677, 1.168, 21.531], [2.638, 10.292, 20.039], [2.597, 5.319, 25.501], [1.015, 2.358, 21.475], [1.404, 5.708, 16.023], [0.659, 6.073, 19.572], [6.095, 3.879, 23.975], [6.097, 0.067, 25.508], [0.844, 1.212, 25.081], [7.843, 10.246, 23.687], [0.528, 0.901, 20.127], [9.604, 3.858, 17.992], [2.521, 8.898, 21.809], [2.712, 6.41, 21.145], [3.184, 4.812, 16.556], [4.375, 2.477, 21.318], [7.846, 6.468, 25.072], [4.342, 7.716, 23.494], [0.845, 10.248, 23.68], [9.547, 4.745, 19.986], [2.594, 2.509, 25.456], [7.84, 2.469, 23.496], [2.408, 0.462, 18.111], [9.617, 9.942, 19.833], [6.098, 7.759, 25.449], [7.845, 1.217, 25.08], [4.346, 10.244, 23.693], [2.595, 3.877, 23.98], [0.892, 3.527, 19.867], [7.797, 8.748, 19.639], [4.389, 1.059, 19.713], [4.312, 4.007, 19.966], [6.095, 9.13, 23.977], [9.594, 9.133, 23.966], [6.064, 10.213, 20.104], [2.485, 4.888, 19.725], [2.415, 8.181, 15.438], [4.346, 6.463, 25.076], [2.589, 7.762, 25.447], [9.588, 2.513, 25.458], [7.841, 7.718, 23.487], [0.82, 7.451, 21.237], [5.948, 2.856, 17.933], [9.596, 5.324, 25.499], [4.345, 4.992, 23.686], [9.555, 6.27, 21.526], [9.596, 7.764, 25.437], [4.341, 7.63, 21.384], [4.342, 2.465, 23.496], [2.594, 9.13, 23.972], [9.312, 0.009, 17.96], [3.414, 3.173, 15.49], [2.563, 3.681, 21.838], [9.58, 3.357, 21.761], [7.764, 7.323, 21.11], [9.597, 0.069, 25.497], [6.096, 5.317, 25.5], [9.671, 8.868, 21.672], [4.309, 8.992, 19.865], [7.626, 2.394, 21.47], [2.591, 0.067, 25.5], [6.144, 8.843, 21.798], [7.845, 4.996, 23.684], [0.848, 7.718, 23.483], [6.092, 2.51, 25.451], [9.594, 3.881, 23.98], [6.076, 3.637, 21.908], [4.512, 0.554, 15.137], [5.276, 5.131, 16.719], [5.045, 1.9, 12.624], [9.604, 5.603, 16.581], [6.77, 9.41, 15.422], [4.449, 8.805, 14.618], [1.586, 7.727, 17.424], [7.814, 1.75, 15.833], [2.898, 8.623, 12.616], [6.651, 0.596, 14.159], [1.091, 6.985, 13.926], [1.596, 0.52, 13.012], [3.091, 6.135, 18.238], [2.572, 3.532, 17.944], [6.116, 4.835, 18.965], [7.83, 1.885, 18.054], [6.358, 0.082, 18.129], [0.376, 8.633, 12.734], [1.008, 8.803, 19.618], [8.069, 6.032, 19.474], [5.876, 6.461, 20.803], [8.134, 0.81, 20.281], [9.978, 7.678, 17.05], [5.996, 1.14, 21.571], [7.786, 3.478, 19.808], [10.461, 1.829, 12.057], [4.452, 1.448, 17.379], [3.193, 1.924, 13.815], [7.437, 6.538, 16.599], [7.922, 8.806, 17.108], [0.846, 2.096, 17.912]]}, "structure_after_r2SCAN": {"cell_angstrom": [10.5, 10.5, 31.0], "elements": "O Si O O O Si Si Si Si O O Si O O Si O O Si O O O Si O O O O O Si Si Si O O O O O Si O Si O Si O O O Si Si O O O Si Si O O Si O Si O O O O O O Si O O Si O O O O O O Si Hf O O Hf O Hf O Hf O O Hf O Hf O O O O O Hf Hf Hf O O Hf O O O Hf O Hf O Hf O O O O Hf Hf Hf Hf O Hf O O O Hf O O O O O Hf O Hf O O O O Hf O O O O Hf O O O O O Hf O O O O Gd O Gd Gd O O Gd Gd O O O Gd Gd O O O O O O O O O Gd Gd Gd O Gd Gd", "tags": "000101101000011110101101111000110100010111000001100111101000011001010111222211211122221111112221221122221111221112222112212122111112211121222211111111111111111111111111111111", "positions_angstrom": [[9.705, 2.914, 5.574], [5.353, 4.503, 6.985], [2.316, 9.972, 6.099], [6.223, 3.371, 10.756], [0.91, 6.389, 7.915], [8.318, 4.78, 13.667], [5.753, 8.786, 11.201], [0.956, 6.766, 6.315], [3.1, 7.354, 11.498], [6.154, 0.969, 8.18], [7.594, 1.298, 6.012], [10.492, 2.656, 8.724], [0.578, 3.699, 7.629], [5.026, 6.741, 14.45], [4.827, 2.678, 11.218], [1.963, 7.359, 10.338], [7.258, 8.316, 10.706], [9.18, 1.547, 6.351], [5.437, 9.993, 10.202], [6.654, 5.392, 6.606], [0.531, 5.329, 11.807], [1.401, 9.548, 12.177], [1.204, 1.643, 9.102], [4.601, 7.62, 11.025], [8.622, 4.282, 12.128], [5.679, 9.304, 12.702], [8.65, 1.351, 13.404], [7.882, 5.614, 7.611], [3.874, 9.891, 6.635], [2.011, 6.292, 9.1], [9.175, 6.075, 14.096], [6.491, 5.999, 10.386], [5.508, 2.968, 6.468], [1.508, 3.185, 12.286], [10.183, 0.298, 6.001], [0.75, 9.684, 6.564], [4.953, 0.424, 5.933], [7.719, 6.99, 9.931], [9.308, 1.839, 7.949], [2.168, 4.534, 11.548], [9.027, 3.655, 14.643], [3.729, 3.792, 11.615], [0.666, 5.363, 5.492], [6.073, 1.426, 6.615], [3.725, 6.947, 6.798], [9.153, 5.271, 6.766], [5.13, 4.514, 8.606], [2.114, 4.861, 9.884], [9.69, 4.896, 11.03], [10.303, 4.247, 6.308], [4.221, 5.457, 6.34], [9.986, 3.515, 10.089], [0.757, 0.099, 9.542], [-0.184, 1.644, 15.577], [6.317, 4.561, 9.701], [3.804, 10.355, 8.2], [9.915, 0.4, 10.386], [2.442, 7.147, 5.862], [4.506, 8.368, 6.56], [0.769, 9.697, 8.198], [0.193, 8.203, 6.098], [5.918, 5.735, 15.288], [6.77, 4.815, 14.159], [7.91, 7.113, 8.262], [4.909, 0.551, 9.149], [1.778, 9.956, 10.626], [7.689, 4.542, 8.832], [4.293, 1.804, 9.954], [3.37, 6.848, 8.394], [2.768, 5.975, 12.354], [9.11, 6.265, 10.4], [8.941, 2.013, 14.872], [0.429, 6.212, 24.722], [0.421, 2.21, 23.154], [0.429, 4.735, 23.338], [3.927, 0.958, 24.735], [2.274, 0.967, 21.231], [2.239, 10.061, 19.781], [2.179, 5.061, 25.154], [0.606, 2.129, 21.16], [1.069, 5.51, 15.81], [0.278, 5.832, 19.229], [5.676, 3.621, 23.628], [5.679, -0.19, 25.161], [0.425, 0.955, 24.734], [7.425, 9.988, 23.34], [0.16, 0.634, 19.882], [9.188, 3.592, 17.733], [2.136, 8.667, 21.492], [2.3, 6.191, 20.828], [2.793, 4.609, 16.348], [3.977, 2.241, 20.989], [7.427, 6.211, 24.725], [3.924, 7.458, 23.147], [0.427, 9.99, 23.333], [9.143, 4.514, 19.69], [2.176, 2.252, 25.109], [7.422, 2.211, 23.149], [1.982, 0.109, 17.835], [9.221, 9.733, 19.567], [5.68, 7.501, 25.102], [7.426, 0.959, 24.733], [3.928, 9.986, 23.346], [2.177, 3.619, 23.633], [0.461, 3.297, 19.578], [7.398, 8.565, 19.347], [3.946, 0.814, 19.425], [3.926, 3.776, 19.671], [5.677, 8.873, 23.63], [9.176, 8.876, 23.619], [5.63, 9.984, 19.789], [2.089, 4.605, 19.467], [2.18, 7.989, 15.306], [3.928, 6.206, 24.73], [2.171, 7.504, 25.1], [9.169, 2.255, 25.111], [7.423, 7.461, 23.14], [0.42, 7.194, 20.922], [5.529, 2.722, 17.626], [9.178, 5.066, 25.152], [3.926, 4.735, 23.339], [9.17, 6.03, 21.207], [9.177, 7.506, 25.09], [3.944, 7.388, 21.055], [3.924, 2.207, 23.149], [2.176, 8.872, 23.625], [9.004, -0.144, 17.707], [3.119, 2.936, 15.367], [2.147, 3.46, 21.501], [9.172, 3.139, 21.45], [7.389, 7.116, 20.79], [9.178, -0.189, 25.15], [5.677, 5.059, 25.153], [9.233, 8.607, 21.361], [3.902, 8.746, 19.543], [7.221, 2.2, 21.149], [2.172, -0.191, 25.153], [5.719, 8.619, 21.477], [7.426, 4.738, 23.337], [0.429, 7.46, 23.136], [5.674, 2.252, 25.104], [9.175, 3.623, 23.634], [5.65, 3.398, 21.6], [4.257, 0.474, 14.926], [4.852, 4.997, 16.312], [5.071, 1.778, 12.533], [9.274, 5.423, 16.4], [6.418, 9.268, 15.289], [4.226, 8.695, 14.514], [1.294, 7.571, 17.258], [7.563, 1.666, 15.638], [2.759, 8.588, 12.559], [6.415, 0.506, 13.979], [0.81, 6.87, 13.784], [1.388, 0.472, 12.951], [2.816, 5.856, 18.019], [2.151, 3.294, 17.704], [5.704, 4.73, 18.59], [7.428, 1.73, 17.83], [5.98, -0.084, 17.887], [0.209, 8.587, 12.592], [0.591, 8.568, 19.373], [7.731, 5.876, 19.138], [5.497, 6.267, 20.474], [7.816, 0.623, 20.034], [9.687, 7.538, 16.76], [5.61, 0.936, 21.198], [7.356, 3.345, 19.54], [10.234, 1.795, 11.983], [4.0, 1.316, 17.062], [3.048, 1.894, 13.546], [7.068, 6.295, 16.329], [7.619, 8.591, 16.879], [0.427, 1.758, 17.648]]}, "run_times": ["melt and quench of 2 cells with the learned potential PET-MAD, 64 runs (174 atoms): 2,160 to 6,438 s each on 4 vCPUs (AMD EPYC, Intel Xeon).", "r²SCAN relaxation in VASP, 128 runs (174 atoms): 1,332 to 7,507 s each on 16 vCPUs (AMD EPYC, Intel Xeon).", "HSE06 single point in VASP, 4 runs (174 atoms): 1,498 to 1,744 s each on 16 vCPUs (AMD EPYC)."]}